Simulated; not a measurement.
{"formula": "BaSO4", "space_group": "Pnma", "property": "point defect", "of": {"defect": "interstitial Li"}, "method": {"name": "r²SCAN supercell at one k-point, searched from several starting structures in PBEsol, corrected for its size, and set against HSE06's band edges", "program": "VASP 6.6.1, with our DFT code for the band edges and the permittivity, and pydefect 0.10.1 for the correction", "known_error": "This sort of defect wasn't checked systematically, but donors' levels deeper than 0.1 eV were 0.4 eV from measured ones on average, and anion vacancies' 0.6 eV; formation energies were 0.5 eV off for Schottky and Frenkel pairs, nearly all in halides, and a like calculation of neutral oxygen vacancies was 0.8 eV off."}, "notes": ["Charges from +1 to −3 were calculated, in a supercell of 96 atoms whose images lie 11.4 Å apart. There, at one mean-value k-point, away from Γ, VASP relaxed eleven defect structures with PBEsol, and then, with r²SCAN, the best at each charge that the defect held. A relaxation stops, often at its first step in the second functional, once it is predicted to gain under 4 meV more in the first or 8 meV in the second, and that gain is counted. One that runs out of steps may have up to 50 meV left. The size correction (after Kumagai and Oba) uses a static permittivity of 8.5 to 16.0 by axis.", "Only its likeliest places were calculated, so a lower one may have been missed. Only the nearest neighbours are listed, so longer bonds may be left out. HSE06 often makes so wide a gap too narrow, by a few tenths of an eV or, in the widest, by over 2 eV, so levels may lie further from one edge or both than is given, and one just inside the true gap may be missed. The edges' error also passes into the formation energies of charged states, and of those with a shallow or localised carrier.", "The remaining notes are on the crystal's structure and ground state.", "The gap in r²SCAN is typically 20 to 30% too narrow, by our tests."], "caution": "Some of these results are doubtful; see the notes after them.", "values": {"host_band_gap_eV": 8.12, "stable_charges": [1], "further_charges_may_be_stable": true, "transition_levels": [], "formation_energy_with_fermi_level_at_valence_band_top_eV": {"+1": -3.26}, "formation_energy_with_fermi_level_in_mid_gap_eV": 0.8, "growth_for_these_energies": {"favours_the_defect": "most", "chemical_potentials_from_elements_at_0_K_eV": {"Li": -1.74}, "in_equilibrium_with": ["solid BaS from the Materials Project", "solid Li₂O from the Materials Project"]}}, "structure": {"cell": {"a": 8.905, "b": 5.454, "c": 7.177}, "sites": [["Ba", "4c", 0.1845, 0.25, 0.1578], ["S", "4c", 0.0635, 0.25, 0.6906], ["O", "4c", 0.1851, 0.25, 0.5502], ["O", "4c", 0.4135, 0.25, 0.8941], ["O", "8d", 0.0807, 0.0291, 0.8115]], "relaxed_in": "r²SCAN", "starting_structure": "a measured one from the Crystallography Open Database"}, "ground_state": {"method": "r²SCAN", "program": "our DFT code", "energy_above_hull_meV_per_atom": 0, "magnetic_order": "none"}, "notes_on_the_results": {"notes": ["Aligned by the mean electrostatic potential, HSE06's valence-band top lies 0.84 eV below r²SCAN's, and its conduction-band bottom 0.32 eV above r²SCAN's, whose gap is 6.96 eV with the supercell's settings. Unless it is said below, a deep level stays put while those edges move, so its depth changes by that edge's shift.", "At a charge of +1, it has 4 O at 1.85 to 2.15 Å. At a charge of −1, it has 4 O at 1.85 to 2.05 Å, and one O atom has moved 1.0 Å towards it. At a charge of −3, it has 3 O at 1.73 to 1.94 Å, and 4 O atoms have moved 0.8 to 1.0 Å off their sites.", "From its element at 0 K, whatever else that would form, it costs 1.74 eV less.", "At a charge of −1 or −3 the defect has more electrons than its kind usually holds. The extra electrons may be trapped on the host's atoms beside it, and no run shows whether they would be lower if trapped far away.", "At a charge of −1, but for the move of the conduction-band bottom to HSE06's, electrons are bound hardly more deeply than in the perfect crystal, if at all, and may lie on the host. So that charge isn't counted. Whether a charge more negative than +1 is stable isn't known, since that turns on an energy that this method can't give.", "These numbers aren't settled, and are only for information. With the Fermi level at the valence-band top, the formation energy came out at 3.19 eV at a charge of 0, 8.09 eV at −1, 14.84 eV at −2 and 20.34 eV at −3. Counted from the valence-band top, the runs put the level (+1/−1) at 5.67 eV and the level (−1/−3) at 6.12 eV.", "O₂ is taken as no richer than at 1000 K and 1 bar, and all else is at 0 K. With the Fermi level less than 3.26 eV above the valence-band top its energy is below zero, so it would form until it had pushed the Fermi level back.", "The remaining notes are on the crystal's structure and ground state.", "Learned potentials relaxed some other structures of this formula and put them higher, and DFT didn't calculate them, so one may still be lower."]}, "run_times": {"this_property": ["Our DFT code, r²SCAN single point (24 atoms, 36 k-points): 12 s on 4 vCPUs (AMD EPYC).", "Our DFT code, HSE06 single point with band energies (24 atoms, 16 k-points, bands at 2 k-points): 74 s on 16 vCPUs (AMD EPYC).", "Our DFT code, r²SCAN single point with band energies (24 atoms, 64 k-points, bands at 4 k-points): 21 s on 4 vCPUs (AMD EPYC).", "Our DFT code, r²SCAN DFPT Γ-point phonons, permittivity and Born charges with their ground state (24 atoms, 36 k-points, further k-points of its own for the field's response): 50 s on 16 vCPUs (AMD EPYC).", "pydefect, finite-size charge corrections, 13 runs: 2 to 3 s each on 4 vCPUs, summing to 30 s.", "Its runs, timed or not, include those on the perfect crystal, and any on an element, but not those behind its hull of competing phases."]}}